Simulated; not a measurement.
{"formula": "Cs8I3Br5", "space_group": "R-3m", "property": "relaxed structure and formation energy", "method": {"name": "r²SCAN+rVV10", "program": "dft"}, "notes": ["A learned potential took the relaxation's first steps, and DFT finished it. No distortion of lower symmetry was looked for, except any that an order of spins or orbitals brings, so the crystal may be unstable against one.", "The values with spin–orbit coupling rest on a further run, with no atom moved. All the others leave it out.", "The hull is built from a list of measured and predicted phases of these elements, in the same method. Most of those were relaxed by a learned potential and then loosely by DFT, which in a few left the potential's cell as it was.", "A label such as Cs1 counts that element's sites, in the structure's order.", "The formation energy is relative to bcc Cs, solid I₂ and solid Br₂.", "Our list of phases has no other structure of this formula, so none was compared.", "The gap of a halide in r²SCAN+rVV10 is typically 25 to 35% too narrow, by our tests.", "With spin–orbit coupling a gap in r²SCAN+rVV10 is usually too narrow, so it needn't be nearer the real one than the gap without."], "values": {"formation_energy_eV_per_atom": -1.916, "energy_above_hull_meV_per_atom": 47, "cohesive_energy_eV_per_atom": 3.04, "band_gap_eV": 4.48, "gap_is_direct": true, "least_direct_gap_eV": 4.48, "density_g_per_cm3": 3.79, "volume_Å3_per_atom": 50.51, "magnetic_order": "none", "formation_energy_with_spin_orbit_eV_per_atom": -1.91, "band_gap_with_spin_orbit_eV": 4.2, "least_direct_gap_with_spin_orbit_eV": 4.2, "dimensions_of_bonding": 3, "is_polar": false, "nearest_neighbours_Å": {"Cs–Br": 3.61, "Cs–I": 3.79}, "neighbours": {"Cs1": "3 Br at 3.61 Å and 3 I at 3.79 Å [CsBr₃I₃ octahedron]", "Cs2": "4 Br (2 at 3.61 and 2 at 3.70 Å) and 2 I at 3.79 Å [CsBr₄I₂ octahedron]", "I": "6 Cs at 3.79 Å", "Br1": "6 Cs at 3.70 Å", "Br2": "6 Cs at 3.70 Å", "Br3": "6 Cs at 3.61 Å"}, "lowest_mixture_of_other_formulas": [{"formula": "CsBr", "space_group": "Pm-3m", "share_of_atoms": 0.625, "formation_energy_eV_per_atom": -2.06, "structure_is_from": "the Materials Project"}, {"formula": "CsI", "space_group": "Pm-3m", "share_of_atoms": 0.375, "formation_energy_eV_per_atom": -1.802, "structure_is_from": "the Materials Project"}], "energy_above_that_mixture_meV_per_atom": 47}, "structure": {"cell": {"a": 10.455, "c": 25.61}, "sites": [["Cs", "6c", 0, 0, 0.2562], ["Cs", "18h", 0.1627, 0.8373, 0.5873], ["I", "9d", 0.5, 0, 0.5], ["Br", "3a", 0, 0, 0], ["Br", "3b", 0, 0, 0.5], ["Br", "9e", 0.5, 0, 0]], "relaxed_in": "r²SCAN+rVV10", "before_relaxation": {"source": "a calculated one from the Alexandria database", "space_group": "R-3m", "cell": {"a": 10.63, "c": 26.41}, "sites": [["Cs", "6c", 0, 0, 0.2565], ["Cs", "18h", 0.163, 0.837, 0.5872], ["I", "9d", 0.5, 0, 0.5], ["Br", "3a", 0, 0, 0], ["Br", "3b", 0, 0, 0.5], ["Br", "9e", 0.5, 0, 0]]}}, "notes_on_the_results": {"notes": ["The relaxed crystal is itself among the listed phases, one from Alexandria.", "No moments survive from a start with parallel spins.", "The band gap is direct, at Γ."], "on_the_method": {"known_error": "On compounds with a large volume per atom in our tests, it missed measured formation enthalpies by 0.06 eV per atom and volumes by 1.7% on average. Its competing phases and elements may have used any of our builds. Put on one zero, their energies agreed within 0.13 meV per atom in nine of ten, but about one magnetic run in fifty ended in another state."}}, "run_times": {"relaxation_and_ground_state": ["The learned potential PET-MAD, first guess at the structure, which DFT may not use (16 atoms): 13 s on 4 vCPUs (Intel Xeon).", "r²SCAN+rVV10 single point, 2 runs (16 atoms): 13 s (2×2×2 k-mesh) and 24 s (16 k-points, spin-polarised) on 4 vCPUs (Intel Xeon).", "r²SCAN+rVV10 relaxation, 2 runs (16 atoms): 9 s (16 k-points, 5 steps) and 16 s (4×4×4 k-mesh, 2 steps) on 16 vCPUs (Intel Xeon).", "r²SCAN+rVV10 single point with band energies (16 atoms, 16 k-points, bands at 13 k-points): 8 s on 16 vCPUs (Intel Xeon).", "r²SCAN+rVV10 single point with band energies (16 atoms, 16 k-points, bands at 3 k-points): 16 s on 4 vCPUs (Intel Xeon).", "r²SCAN+rVV10+SOC single point with band energies, 2 runs (16 atoms, 2×2×2 k-mesh): 15 s (with a search for the band edges over many further k-points) and 19 s (bands at 7 k-points) on 16 vCPUs (Intel Xeon).", "Together these used 22 vCPU-minutes."]}}